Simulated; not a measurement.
{"formula": "GeTe", "space_group": "R3m", "property": "relaxed structure and ground state", "method": {"name": "RPBE", "program": "dft", "in_general": "The crystal is relaxed with density functional theory in a plane-wave PAW code, using RPBE, a GGA functional, with spin. DFT starts from a learned potential's guess (PET-MAD or PET-OMat) where that lies near the starting structure, and from the starting structure too where the guess goes far. A few collinear magnetic orders are tried wherever a moment survives, and the relaxation keeps the starting symmetry unless such an order lowers it. All this is at 0 K, for perfectly ordered crystals, without zero-point energy, spin–orbit coupling, a Hubbard U or long-range dispersion forces.", "caveats": ["Spin–orbit coupling, which is left out, may narrow this gap. In our tests on 257 tellurides, pooled over methods from PBE and r²SCAN to hybrids and G₀W₀, it took 0.2 eV off the gap in the median, and up to 0.6."]}, "values": {"volume_Å3_per_atom": 29.73, "density_g_per_cm3": 5.59, "formation_energy_eV_per_atom": -0.069, "band_gap_eV": 0.6, "least_direct_gap_eV": 0.89, "magnetic_order": "none"}, "structure": {"cell": {"a": 4.259, "c": 11.357}, "sites": [["Ge", "3a", 0, 0, 0], ["Te", "3a", 0, 0, 0.462]], "relaxed_in": "RPBE", "starting_structure": "a calculated one from the Materials Project", "before_relaxation": {"space_group": "R3m", "cell": {"a": 4.189, "c": 11.037}, "sites": [["Ge", "3a", 0, 0, 0], ["Te", "3a", 0, 0, 0.4634]]}}, "notes_on_the_results": {"notes": ["Relaxed GeTe: space group R3m, 2 atoms in the primitive cell, 29.73 Å³ per atom, 5.59 g/cm³", "Neighbours: Ge has 6 Te (3 at 2.86 and 3 at 3.38 Å). Te has 6 Ge (3 at 2.86 and 3 at 3.38 Å).", "The strongest bonds, judged by their lengths, form layers, and the shortest contact between those is Ge–Te at 3.38 Å.", "Formation energy: −0.069 eV per atom, from Ge (space group Fd-3m) and trigonal Te (space group P3_121).", "Magnetism: no moments survive from a start with parallel spins.", "Band gap (RPBE): 0.60 eV, indirect, from a point near k = (0.16, 0, 0.83) to a point near k = (0.46, 0, 0.51). The least direct gap is 0.89 eV, at a point near k = (0.46, 0, 0.51). Spin–orbit coupling, which is left out, may narrow this gap. In our tests on 257 tellurides, pooled over methods from PBE and r²SCAN to hybrids and G₀W₀, it took 0.2 eV off the gap in the median, and up to 0.6. Here k is in the reciprocal axes of the conventional cell."]}, "run_times": {"this_calculation": ["RPBE single point (2 atoms, 196 k-points, spin-polarised): 4 s on 4 vCPUs (AMD EPYC).", "RPBE relaxation, 2 runs (2 atoms): 5 s (7×7×7 k-mesh, 9 steps) and 6 s (9×9×9 k-mesh, 6 steps) on 4 vCPUs (AMD EPYC).", "RPBE single point with band energies, 6 runs (2 atoms, 432 k-points): from 3 s (bands at 63 k-points) to 4 s (bands at 211 k-points) on 4 vCPUs (AMD EPYC), summing to 19 s.", "Together these used 2.3 vCPU-minutes."]}}